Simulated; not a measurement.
{"material": "amorphous Be₂Nb₂O₇ on Si", "family": "amorphous insulators on silicon, germanium and other cubic channels", "design": {"channel": "Si", "host": "Nb", "guest": "Be", "share": 0.5, "nitrogen": 0}, "what": "one periodic stack of amorphous Be₂Nb₂O₇ and Si(001), with two interfaces", "formula": "Be22Nb22O93Si88", "method": "A stack is periodic, with two abrupt interfaces on Si(001), and has no native oxide, interlayer, hydrogen or fixed charge. The insulator has just enough extra anions to take the electrons of the faces' cut bonds. The insulator was melted and quenched between the faces by the learned potential PET-MAD, with every mass set to 25 u, under restraints that keep the channel whole, its back bonds free of anions, the anions apart and the film unpolarised. Then r²SCAN relaxed it for up to about eight steps at one k-point, with the channel's inner planes held, and lined up the two sides by the potentials at their atoms. The insulator's edges are medians over 6 cells of the glass alone, which PET-MAD quenched and r²SCAN relaxed. They are from PBE0 with 1/ε∞ of exact exchange, in one snapshot of PET-MAD's zero-point and 300 K vibrations. The channel's edges are HSE06's at r²SCAN's lattice, with the valence edge raised as spin–orbit coupling raises r²SCAN's. The code is our DFT code, but for the channel's lattice and spin–orbit shift and the glass's ε∞, which are VASP's.", "check_against_measurements": {"summary": "This method failed its check, against internal photoemission from one group on 12 channels and photoemission from seven groups on silicon. Between channels, a change in the insulator's conduction edge over the channel's valence edge was 0.68 eV off (root mean square), where 0.5 was allowed and predicting no change gives 0.70. A change of insulator was 0.69 eV off for electrons, against 0.64, and 0.87 for holes, against 0.92. Without silica, both were about twice as far off as predicting no change. Against internal photoemission, the conduction edges of insulators other than silica lay 0.5 eV too low on silicon, on average, and 0.5 eV too high on germanium. Barriers for holes were 0.7 eV too high on average, and Al₂O₃'s and HfO₂'s on silicon 0.9 to 2.3 eV too high. Nine of the alloy channels weren't compared, SiGe among them. The channel's gap, which the barrier for electrons subtracts, is unchecked, as are the density, the permittivity and the bonds.", "properties": {}}, "caveats": ["The potential feels no long-range field, and it sets where the ions near the interface end up, and so the interface's dipole. Melting eight pairs again in r²SCAN moved their mean barriers by up to 0.7 eV, and the standard errors leave that out.", "A stack has a gap if r²SCAN gives it over 0.3 eV at its one k-point. The others are averaged in, and the mean is unsound if they are the majority.", "By our own rule, a cell is partly crystallised if its cations' strongest Bragg peak is over half a perfect crystal's. Glassy ones have 0.15 to 0.4 of it, and some lie between.", "The hybrid's gaps of these glasses can miss those of real films by about 2 eV either way. Silica's is 9.9 eV against a measured 8.9 (Afanas'ev and Stesmans, 2000)."], "this_stack": {"electron_barrier_ev": null, "hole_barrier_ev": null, "r2scan_gap_at_one_k_point_ev": 0.02}, "mean_of_all_stacks": {"electron_barrier_ev": null, "hole_barrier_ev": null, "percent_with_a_gap": 30.0}, "partly_crystallised": false, "strongest_bragg_peak_of_the_cations": 0.162, "mean_atom_of_the_channel_faces": {"bonds_to_insulator_anions": 2.0, "bonds_to_insulator_cations": 0.0, "bonds_along_the_face": 0.0, "share_with_under_four_bonds": 0.0}, "largest_force_left_ev_angstrom": 0.118, "quench_ps": 14.4, "structure_from_learned_potential": {"lattice_angstrom": [[10.88, 0.0, 0.0], [0.0, 10.88, 0.0], [0.0, 0.0, 31.891]], "sites_fractional": [["Si", 0.9651, 0.9914, 0.4302], ["Si", 0.271, 0.2715, 0.4292], ["Si", 0.0156, 0.526, 0.4279], ["Si", 0.2246, 0.7286, 0.4273], ["Si", 0.4962, 0.0336, 0.4322], ["Si", 0.7153, 0.2284, 0.4303], ["Si", 0.4692, 0.4855, 0.4282], ["Si", 0.7737, 0.7727, 0.4286], ["Si", 0.1219, 0.3761, 0.3868], ["Si", 0.3721, 0.1343, 0.383], ["Si", 0.1187, 0.8815, 0.388], ["Si", 0.3649, 0.6229, 0.383], ["Si", 0.6183, 0.3775, 0.3867], ["Si", 0.8598, 0.1265, 0.385], ["Si", 0.6152, 0.8792, 0.3903], ["Si", 0.8769, 0.6326, 0.3837], ["Si", 0.9967, 0.2487, 0.3437], ["Si", 0.2475, 0.0004, 0.3432], ["Si", 0.0023, 0.7552, 0.3414], ["Si", 0.2453, 0.4954, 0.3408], ["Si", 0.502, 0.2531, 0.3409], ["Si", 0.7419, 0.9959, 0.3425], ["Si", 0.4983, 0.7508, 0.3437], ["Si", 0.7492, 0.5006, 0.3434], ["Si", 0.125, 0.125, 0.2985], ["Si", 0.375, 0.375, 0.2985], ["Si", 0.125, 0.625, 0.2985], ["Si", 0.375, 0.875, 0.2985], ["Si", 0.625, 0.125, 0.2985], ["Si", 0.875, 0.375, 0.2985], ["Si", 0.625, 0.625, 0.2985], ["Si", 0.875, 0.875, 0.2985], ["Si", 0.0, 0.0, 0.2559], ["Si", 0.25, 0.25, 0.2559], ["Si", 0.0, 0.5, 0.2559], ["Si", 0.25, 0.75, 0.2559], ["Si", 0.5, 0.0, 0.2559], ["Si", 0.75, 0.25, 0.2559], ["Si", 0.5, 0.5, 0.2559], ["Si", 0.75, 0.75, 0.2559], ["Si", 0.125, 0.375, 0.2132], ["Si", 0.375, 0.125, 0.2132], ["Si", 0.125, 0.875, 0.2132], ["Si", 0.375, 0.625, 0.2132], ["Si", 0.625, 0.375, 0.2132], ["Si", 0.875, 0.125, 0.2132], ["Si", 0.625, 0.875, 0.2132], ["Si", 0.875, 0.625, 0.2132], ["Si", 0.0, 0.25, 0.1706], ["Si", 0.25, 0.0, 0.1706], ["Si", 0.0, 0.75, 0.1706], ["Si", 0.25, 0.5, 0.1706], ["Si", 0.5, 0.25, 0.1706], ["Si", 0.75, 0.0, 0.1706], ["Si", 0.5, 0.75, 0.1706], ["Si", 0.75, 0.5, 0.1706], ["Si", 0.125, 0.125, 0.1279], ["Si", 0.375, 0.375, 0.1279], ["Si", 0.125, 0.625, 0.1279], ["Si", 0.375, 0.875, 0.1279], ["Si", 0.625, 0.125, 0.1279], ["Si", 0.875, 0.375, 0.1279], ["Si", 0.625, 0.625, 0.1279], ["Si", 0.875, 0.875, 0.1279], ["Si", 0.9978, 0.0, 0.0854], ["Si", 0.2535, 0.2454, 0.0862], ["Si", 0.0002, 0.4978, 0.0856], ["Si", 0.2515, 0.7494, 0.0847], ["Si", 0.5037, 0.9954, 0.0833], ["Si", 0.7542, 0.2441, 0.0841], ["Si", 0.4981, 0.5029, 0.0864], ["Si", 0.7475, 0.7504, 0.0862], ["Si", 0.1241, 0.3673, 0.0449], ["Si", 0.374, 0.1182, 0.0418], ["Si", 0.1226, 0.8731, 0.0441], ["Si", 0.374, 0.6239, 0.0415], ["Si", 0.6285, 0.3792, 0.0466], ["Si", 0.869, 0.1098, 0.039], ["Si", 0.628, 0.8675, 0.0395], ["Si", 0.8707, 0.6227, 0.0456], ["Si", 0.0201, 0.2216, 0.0034], ["Si", 0.2227, 0.0146, 0.9997], ["Si", 0.9897, 0.7502, 0.0038], ["Si", 0.2672, 0.4719, 0.0036], ["Si", 0.4879, 0.2707, 0.0074], ["Si", 0.7769, 0.9511, 0.9918], ["Si", 0.5196, 0.723, 0.9973], ["Si", 0.7288, 0.5203, 0.002], ["O", 0.048, 0.6096, 0.7445], ["Be", 0.9666, 0.5619, 0.7002], ["O", 0.935, 0.683, 0.6748], ["O", 0.7958, 0.1152, 0.7165], ["O", 0.5773, 0.9684, 0.7], ["O", 0.7236, 0.6975, 0.4677], ["Be", 0.8936, 0.3525, 0.4853], ["Nb", 0.8039, 0.983, 0.6031], ["O", 0.8303, 0.4394, 0.5897], ["O", 0.0368, 0.043, 0.7382], ["O", 0.4691, 0.3123, 0.7142], ["O", 0.1624, 0.0039, 0.6183], ["O", 0.3369, 0.9936, 0.6741], ["O", 0.521, 0.5568, 0.468], ["Nb", 0.3272, 0.8279, 0.9183], ["O", 0.79, 0.4608, 0.9607], ["Be", 0.5563, 0.6508, 0.6372], ["Nb", 0.5377, 0.4644, 0.8669], ["O", 0.0651, 0.6613, 0.9741], ["O", 0.5053, 0.7861, 0.8105], ["O", 0.9188, 0.6178, 0.8303], ["Be", 0.9819, 0.8015, 0.6966], ["Nb", 0.0335, 0.1343, 0.5281], ["O", 0.2077, 0.4253, 0.7505], ["O", 0.2654, 0.9512, 0.9553], ["O", 0.9752, 0.1101, 0.8275], ["O", 0.6866, 0.9266, 0.5593], ["O", 0.219, 0.7051, 0.9155], ["O", 0.4541, 0.1947, 0.6332], ["O", 0.8321, 0.4916, 0.7019], ["O", 0.9223, 0.0452, 0.5587], ["O", 0.9669, 0.2924, 0.963], ["O", 0.0237, 0.5042, 0.9125], ["O", 0.124, 0.1222, 0.9879], ["Be", 0.9501, 0.4005, 0.5651], ["O", 0.7615, 0.9454, 0.7923], ["Be", 0.1318, 0.5934, 0.9375], ["O", 0.2363, 0.9954, 0.7982], ["O", 0.2381, 0.7259, 0.7965], ["O", 0.5608, 0.2233, 0.9655], ["Nb", 0.1083, 0.3441, 0.6325], ["O", 0.1205, 0.6272, 0.4417], ["Be", 0.731, 0.9512, 0.8402], ["O", 0.3398, 0.8724, 0.8629], ["Nb", 0.3534, 0.8453, 0.7989], ["O", 0.39, 0.8458, 0.7375], ["O", 0.0892, 0.8081, 0.5578], ["O", 0.0844, 0.4655, 0.6872], ["Be", 0.5912, 0.6716, 0.478], ["O", 0.8716, 0.8804, 0.444], ["O", 0.0233, 0.8401, 0.805], ["O", 0.3623, 0.8636, 0.542], ["O", 0.5675, 0.2829, 0.8685], ["O", 0.343, 0.2621, 0.9172], ["Nb", 0.9548, 0.1566, 0.7001], ["O", 0.7612, 0.5917, 0.7728], ["O", 0.1474, 0.5308, 0.8258], ["Be", 0.3499, 0.4004, 0.9369], ["Be", 0.0579, 0.1004, 0.6229], ["Be", 0.8206, 0.7075, 0.6477], ["O", 0.8739, 0.877, 0.7164], ["O", 0.7586, 0.0575, 0.8702], ["Be", 0.5213, 0.8302, 0.7119], ["O", 0.9277, 0.2553, 0.8814], ["O", 0.6077, 0.1292, 0.4458], ["Nb", 0.5062, 0.0371, 0.6494], ["Nb", 0.2822, 0.8033, 0.6836], ["O", 0.9299, 0.0607, 0.6422], ["Be", 0.6024, 0.7532, 0.8452], ["Be", 0.2846, 0.0791, 0.4916], ["Nb", 0.5417, 0.8312, 0.5582], ["O", 0.9974, 0.0686, 0.4747], ["O", 0.0631, 0.4486, 0.5918], ["Be", 0.6663, 0.9719, 0.9023], ["O", 0.9229, 0.3062, 0.6551], ["Nb", 0.4952, 0.1902, 0.9112], ["O", 0.4826, 0.7391, 0.6741], ["Be", 0.3897, 0.8508, 0.4912], ["Nb", 0.2142, 0.8868, 0.5754], ["Nb", 0.0673, 0.0012, 0.7937], ["Nb", 0.5345, 0.2791, 0.7716], ["Be", 0.2211, 0.0603, 0.658], ["O", 0.4705, 0.5262, 0.649], ["O", 0.9626, 0.302, 0.5278], ["O", 0.8117, 0.831, 0.6256], ["O", 0.7864, 0.2787, 0.4705], ["Nb", 0.9033, 0.3955, 0.9198], ["O", 0.6248, 0.62, 0.987], ["O", 0.6401, 0.3489, 0.6499], ["O", 0.4615, 0.7695, 0.9523], ["O", 0.2319, 0.1947, 0.4711], ["Nb", 0.7375, 0.954, 0.7367], ["O", 0.4697, 0.4722, 0.9185], ["Be", 0.8719, 0.131, 0.8655], ["O", 0.7633, 0.442, 0.878], ["O", 0.4045, 0.0031, 0.4743], ["O", 0.9123, 0.367, 0.811], ["O", 0.0805, 0.2116, 0.5918], ["O", 0.5961, 0.1314, 0.7691], ["O", 0.9967, 0.2826, 0.7352], ["O", 0.1935, 0.0482, 0.5317], ["O", 0.5595, 0.6968, 0.5903], ["O", 0.9548, 0.4644, 0.4682], ["O", 0.7049, 0.6161, 0.6531], ["O", 0.537, 0.5516, 0.7261], ["Nb", 0.4521, 0.3558, 0.6589], ["O", 0.2897, 0.6281, 0.7025], ["O", 0.6651, 0.8575, 0.8679], ["Be", 0.4341, 0.6063, 0.6922], ["O", 0.3792, 0.268, 0.795], ["Nb", 0.6904, 0.6124, 0.7221], ["O", 0.3882, 0.4699, 0.8377], ["O", 0.6525, 0.7823, 0.7307], ["O", 0.1278, 0.1686, 0.669], ["O", 0.1421, 0.2852, 0.831], ["O", 0.5132, 0.0264, 0.9038], ["O", 0.1236, 0.8298, 0.6997], ["Nb", 0.2491, 0.3921, 0.809], ["Be", 0.9976, 0.2652, 0.8362], ["Be", 0.0923, 0.3768, 0.7269], ["O", 0.3812, 0.3711, 0.9909], ["O", 0.2362, 0.4905, 0.9535], ["O", 0.6782, 0.0676, 0.6298], ["O", 0.6397, 0.3945, 0.8002], ["O", 0.3712, 0.3778, 0.4429], ["O", 0.5266, 0.7855, 0.5004], ["O", 0.4784, 0.9377, 0.6056], ["O", 0.2914, 0.7865, 0.4665], ["Be", 0.1817, 0.5465, 0.7191], ["O", 0.8908, 0.8523, 0.9852], ["O", 0.7155, 0.9818, 0.9486], ["Nb", 0.7887, 0.4227, 0.6455], ["Nb", 0.7996, 0.4822, 0.8216], ["Nb", 0.0615, 0.6594, 0.801], ["O", 0.2663, 0.7876, 0.626], ["O", 0.6166, 0.6103, 0.8517], ["O", 0.2797, 0.3626, 0.6436]]}, "structure_after_r2scan": {"lattice_angstrom": [[10.88, 0.0, 0.0], [0.0, 10.88, 0.0], [0.0, 0.0, 31.891]], "sites_fractional": [["Si", 0.9727, 0.9908, 0.4283], ["Si", 0.2758, 0.2722, 0.429], ["Si", 0.0194, 0.5299, 0.4268], ["Si", 0.2309, 0.7289, 0.4262], ["Si", 0.5074, 0.0346, 0.4292], ["Si", 0.725, 0.2285, 0.4292], ["Si", 0.4737, 0.4855, 0.4273], ["Si", 0.7825, 0.7728, 0.4272], ["Si", 0.1238, 0.3756, 0.3873], ["Si", 0.3759, 0.1349, 0.3824], ["Si", 0.1244, 0.8817, 0.387], ["Si", 0.3688, 0.6221, 0.3821], ["Si", 0.6239, 0.3783, 0.3866], ["Si", 0.8654, 0.1257, 0.3838], ["Si", 0.6202, 0.8778, 0.3897], ["Si", 0.8813, 0.6338, 0.382], ["Si", 0.9992, 0.2501, 0.3432], ["Si", 0.2503, 0.002, 0.3425], ["Si", 0.0056, 0.757, 0.3407], ["Si", 0.2464, 0.4952, 0.341], ["Si", 0.5049, 0.2556, 0.3409], ["Si", 0.7441, 0.9962, 0.3422], ["Si", 0.5004, 0.7512, 0.3433], ["Si", 0.7513, 0.5019, 0.3429], ["Si", 0.125, 0.125, 0.2985], ["Si", 0.375, 0.375, 0.2985], ["Si", 0.125, 0.625, 0.2985], ["Si", 0.375, 0.875, 0.2985], ["Si", 0.625, 0.125, 0.2985], ["Si", 0.875, 0.375, 0.2985], ["Si", 0.625, 0.625, 0.2985], ["Si", 0.875, 0.875, 0.2985], ["Si", 0.0, 0.0, 0.2559], ["Si", 0.25, 0.25, 0.2559], ["Si", 0.0, 0.5, 0.2559], ["Si", 0.25, 0.75, 0.2559], ["Si", 0.5, 0.0, 0.2559], ["Si", 0.75, 0.25, 0.2559], ["Si", 0.5, 0.5, 0.2559], ["Si", 0.75, 0.75, 0.2559], ["Si", 0.125, 0.375, 0.2132], ["Si", 0.375, 0.125, 0.2132], ["Si", 0.125, 0.875, 0.2132], ["Si", 0.375, 0.625, 0.2132], ["Si", 0.625, 0.375, 0.2132], ["Si", 0.875, 0.125, 0.2132], ["Si", 0.625, 0.875, 0.2132], ["Si", 0.875, 0.625, 0.2132], ["Si", 0.0, 0.25, 0.1706], ["Si", 0.25, 0.0, 0.1706], ["Si", 0.0, 0.75, 0.1706], ["Si", 0.25, 0.5, 0.1706], ["Si", 0.5, 0.25, 0.1706], ["Si", 0.75, 0.0, 0.1706], ["Si", 0.5, 0.75, 0.1706], ["Si", 0.75, 0.5, 0.1706], ["Si", 0.125, 0.125, 0.1279], ["Si", 0.375, 0.375, 0.1279], ["Si", 0.125, 0.625, 0.1279], ["Si", 0.375, 0.875, 0.1279], ["Si", 0.625, 0.125, 0.1279], ["Si", 0.875, 0.375, 0.1279], ["Si", 0.625, 0.625, 0.1279], ["Si", 0.875, 0.875, 0.1279], ["Si", 0.9983, 0.0013, 0.0847], ["Si", 0.2535, 0.2447, 0.0863], ["Si", 0.9992, 0.4987, 0.0851], ["Si", 0.2517, 0.7504, 0.0842], ["Si", 0.5043, 0.9948, 0.0828], ["Si", 0.7544, 0.2453, 0.0834], ["Si", 0.5004, 0.5025, 0.0857], ["Si", 0.7481, 0.7492, 0.0848], ["Si", 0.1251, 0.3675, 0.0451], ["Si", 0.3728, 0.1173, 0.0414], ["Si", 0.1241, 0.8756, 0.0428], ["Si", 0.3768, 0.6253, 0.0406], ["Si", 0.6322, 0.3818, 0.0441], ["Si", 0.8715, 0.1142, 0.0373], ["Si", 0.6305, 0.8709, 0.0373], ["Si", 0.8726, 0.6225, 0.0429], ["Si", 0.0251, 0.2245, 0.0019], ["Si", 0.2238, 0.016, 0.9975], ["Si", 0.9892, 0.757, 0.0024], ["Si", 0.269, 0.4712, 0.0045], ["Si", 0.4858, 0.2711, 0.0085], ["Si", 0.7801, 0.9597, 0.9901], ["Si", 0.5242, 0.7225, 0.9964], ["Si", 0.7335, 0.5206, 0.9974], ["O", 0.0895, 0.615, 0.7366], ["Be", 0.0039, 0.5725, 0.6937], ["O", 0.9692, 0.6945, 0.669], ["O", 0.8244, 0.1241, 0.7122], ["O", 0.6151, 0.968, 0.6914], ["O", 0.7383, 0.6898, 0.4654], ["Be", 0.9049, 0.3535, 0.4835], ["Nb", 0.8341, 0.9883, 0.5952], ["O", 0.875, 0.4603, 0.5838], ["O", 0.069, 0.0514, 0.7341], ["O", 0.5268, 0.2946, 0.706], ["O", 0.19, 0.0031, 0.6139], ["O", 0.3704, 0.9998, 0.6681], ["O", 0.528, 0.5573, 0.4666], ["Nb", 0.3331, 0.8269, 0.9167], ["O", 0.7912, 0.4652, 0.9536], ["Be", 0.5915, 0.6571, 0.6305], ["Nb", 0.5372, 0.4964, 0.8739], ["O", 0.0654, 0.6752, 0.9706], ["O", 0.5413, 0.7963, 0.8076], ["O", 0.9524, 0.6086, 0.8141], ["Be", 0.0138, 0.8147, 0.6902], ["Nb", 0.0658, 0.1416, 0.5228], ["O", 0.2444, 0.4254, 0.7427], ["O", 0.2698, 0.9544, 0.9524], ["O", 0.022, 0.1111, 0.8261], ["O", 0.7162, 0.9335, 0.5523], ["O", 0.2262, 0.7039, 0.9126], ["O", 0.4926, 0.2032, 0.6252], ["O", 0.8696, 0.503, 0.6961], ["O", 0.9532, 0.0508, 0.5529], ["O", 0.976, 0.3004, 0.9611], ["O", 0.0355, 0.5146, 0.9104], ["O", 0.1259, 0.1238, 0.9843], ["Be", 0.9903, 0.4117, 0.5584], ["O", 0.8069, 0.9509, 0.7884], ["Be", 0.1374, 0.6007, 0.9377], ["O", 0.2711, 0.9993, 0.793], ["O", 0.2798, 0.7275, 0.7901], ["O", 0.5591, 0.2174, 0.967], ["Nb", 0.1497, 0.3466, 0.6266], ["O", 0.125, 0.6299, 0.4407], ["Be", 0.7717, 0.9632, 0.8364], ["O", 0.364, 0.8657, 0.8609], ["Nb", 0.389, 0.8507, 0.7951], ["O", 0.4269, 0.8513, 0.7328], ["O", 0.1148, 0.8026, 0.5557], ["O", 0.12, 0.473, 0.6799], ["Be", 0.6049, 0.6687, 0.4751], ["O", 0.8781, 0.8819, 0.4431], ["O", 0.0613, 0.8414, 0.7987], ["O", 0.3868, 0.8584, 0.5386], ["O", 0.6092, 0.334, 0.8797], ["O", 0.3627, 0.2826, 0.91], ["Nb", 0.983, 0.1573, 0.6933], ["O", 0.7704, 0.5748, 0.7684], ["O", 0.1848, 0.5295, 0.817], ["Be", 0.3474, 0.4106, 0.9365], ["Be", 0.0906, 0.1056, 0.6168], ["Be", 0.8532, 0.7172, 0.6421], ["O", 0.9034, 0.8904, 0.7092], ["O", 0.8022, 0.0699, 0.8662], ["Be", 0.5561, 0.835, 0.7058], ["O", 0.9688, 0.2656, 0.8775], ["O", 0.616, 0.1305, 0.4442], ["Nb", 0.5395, 0.0454, 0.6425], ["Nb", 0.3165, 0.8109, 0.6792], ["O", 0.9614, 0.0687, 0.6366], ["Be", 0.6238, 0.7739, 0.8475], ["Be", 0.3018, 0.0757, 0.489], ["Nb", 0.5701, 0.8383, 0.5516], ["O", 0.0166, 0.0705, 0.4706], ["O", 0.1084, 0.4477, 0.5843], ["Be", 0.698, 0.9951, 0.8975], ["O", 0.9569, 0.3103, 0.6472], ["Nb", 0.518, 0.2137, 0.9099], ["O", 0.5169, 0.7446, 0.668], ["Be", 0.4058, 0.8487, 0.4877], ["Nb", 0.2396, 0.8847, 0.5715], ["Nb", 0.1028, 0.0038, 0.7889], ["Nb", 0.5791, 0.2535, 0.7622], ["Be", 0.2535, 0.0641, 0.6519], ["O", 0.5034, 0.5341, 0.6396], ["O", 0.9898, 0.3075, 0.5228], ["O", 0.8473, 0.8375, 0.618], ["O", 0.7988, 0.2762, 0.4693], ["Nb", 0.9206, 0.4021, 0.9166], ["O", 0.6285, 0.6209, 0.983], ["O", 0.6817, 0.3621, 0.6413], ["O", 0.465, 0.7746, 0.9516], ["O", 0.2403, 0.1951, 0.4721], ["Nb", 0.7663, 0.9611, 0.7333], ["O", 0.4483, 0.5093, 0.9209], ["Be", 0.9175, 0.1396, 0.8626], ["O", 0.8117, 0.4559, 0.8659], ["O", 0.4182, 0.0013, 0.4714], ["O", 0.9676, 0.3538, 0.8024], ["O", 0.1176, 0.2111, 0.584], ["O", 0.6219, 0.0952, 0.7625], ["O", 0.0299, 0.2881, 0.7252], ["O", 0.2176, 0.038, 0.528], ["O", 0.5956, 0.7062, 0.5838], ["O", 0.9544, 0.4718, 0.4668], ["O", 0.7375, 0.6283, 0.6482], ["O", 0.5678, 0.5489, 0.7158], ["Nb", 0.4951, 0.3617, 0.6522], ["O", 0.3247, 0.6334, 0.6959], ["O", 0.6973, 0.8782, 0.8645], ["Be", 0.4659, 0.6103, 0.6828], ["O", 0.4277, 0.2751, 0.7878], ["Nb", 0.7195, 0.6159, 0.7163], ["O", 0.4202, 0.4792, 0.8314], ["O", 0.6846, 0.7856, 0.7275], ["O", 0.1606, 0.1725, 0.6616], ["O", 0.1917, 0.2842, 0.8261], ["O", 0.5505, 0.0628, 0.8905], ["O", 0.1568, 0.839, 0.6942], ["Nb", 0.2908, 0.3931, 0.8013], ["Be", 0.0474, 0.2668, 0.8337], ["Be", 0.1267, 0.3822, 0.7191], ["O", 0.3813, 0.3703, 0.9888], ["O", 0.2312, 0.4922, 0.9549], ["O", 0.7116, 0.0745, 0.6223], ["O", 0.701, 0.3508, 0.7877], ["O", 0.3751, 0.3787, 0.4424], ["O", 0.5466, 0.7908, 0.4944], ["O", 0.5094, 0.9505, 0.5973], ["O", 0.3035, 0.7848, 0.4647], ["Be", 0.2188, 0.5496, 0.7117], ["O", 0.8904, 0.8574, 0.9828], ["O", 0.7273, 0.9987, 0.9456], ["Nb", 0.8317, 0.4322, 0.6387], ["Nb", 0.8412, 0.4564, 0.81], ["Nb", 0.0993, 0.6605, 0.7934], ["O", 0.3018, 0.7911, 0.622], ["O", 0.6174, 0.6397, 0.864], ["O", 0.3172, 0.366, 0.6396]]}, "definitions": "The barrier for holes is the channel's valence edge less the insulator's, and that for electrons is the insulator's conduction edge less the channel's. By our own rule, the glass's valence edge passes over one filled level for every 20 anions, which in oxides usually puts it 0.2 to 0.7 eV under the highest, and with nitrogen can put it further. Its conduction edge passes over up to as many empty levels that are spread over fewer than ten atoms.", "notes_on_the_results": {"why_null": "Most of this design's stacks have no gap, so charge can cross their interfaces and pin the line-up. The mean barriers are left null, as are those of each stack with no gap."}, "run_times": ["r²SCAN and HSE06 on the channel's crystal in our DFT code (8 atoms): 26 s on 16 vCPUs (Intel Xeon).", "melt, quench and vibrations of the glass with PET-MAD, 6 runs (110 atoms): 2,568 to 3,094 s each on 4 vCPUs (AMD EPYC).", "r²SCAN relaxation of the glass in our DFT code, 6 runs (110 atoms): 156 to 408 s each on 16 vCPUs (AMD EPYC, Intel Xeon).", "levels of the glass in our DFT code, once with HSE06 and twice with dielectric-dependent PBE0, 6 runs (110 atoms): 236 to 438 s each on 16 vCPUs (AMD EPYC, Intel Xeon).", "melt and quench of the insulator on the channel with PET-MAD, 10 runs (225 atoms): 705 to 1,757 s each on 16 vCPUs (AMD EPYC, Intel Xeon).", "r²SCAN relaxation of the stack in our DFT code, 10 runs (225 atoms): 147 to 414 s each on 16 vCPUs (AMD EPYC, Intel Xeon)."]}